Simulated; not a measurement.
{"formula": "ZnS", "space_group": "P6_3mc", "property": "the gap's shift by zero-point motion and by warming, and its slope", "method": {"name": "the gap with temperature, starting from the crystal as relaxed in r²SCAN", "program": "VASP 6.6.1; our DFT code; the learned potential PET-OMAD; the learned potential PET-MAD", "settings": {"functional": "r2SCAN"}, "run_in": "r²SCAN", "by_quantity": ["band gap: r²SCAN's gap plus its shift to 300 K, by r²SCAN's harmonic phonons, and in part a learned potential's expansion of a structure that it relaxed and DFT didn't", "slope of the gap with temperature, zero-point shift of the gap: r²SCAN's harmonic phonons, and in part a learned potential's expansion of a structure that it relaxed and DFT didn't"], "in_general": "Second-order perturbation theory (Allen, Heine and Cardona, non-adiabatic) shifts the ground state's band edges by PBEsol's or r²SCAN's harmonic phonons, corrected for long polar waves. Thermal expansion comes from a learned potential, which relaxes the crystal itself, and its effect from the ground state's method. Anharmonicity, spin–orbit coupling and excitons are omitted. PBE's zero-point shifts mostly lie within 25% of measured ones (Miglio and others, 2020), and slopes are usually too gentle. A run that names no functional takes r²SCAN where the tool allows that for the crystal, and otherwise PBEsol. In our tests on 15 crystals, r²SCAN's zero-point shifts were 40% over measured ones at the median. PBEsol's shifts are ABINIT's or Quantum ESPRESSO 7.5's, with our own pseudopotentials. r²SCAN's are VASP's, from displaced supercells. Our scripts join the sums and work out α, the expansion, supercells' force constants and, outside ABINIT, the longest waves."}, "caution": "Some of these results are doubtful; see the notes after them.", "values": {"zero-point_shift_of_the_gap_with_r²SCAN's_phonons_in_meV": -130, "shift_of_the_gap_at_300_K_from_the_static_crystal's_with_r²SCAN's_phonons_in_meV": -241, "change_of_the_gap_with_temperature_near_300_K_with_r²SCAN's_phonons_in_meV/K": -0.569, "change_of_the_gap_with_temperature_near_300_K_at_a_fixed_lattice_with_r²SCAN's_phonons_in_meV/K": -0.461, "zero-point_shift_of_the_gap_at_a_fixed_lattice_with_r²SCAN's_phonons_in_meV": -103, "shift_of_the_gap_at_300_K_at_a_fixed_lattice_with_r²SCAN's_phonons_in_meV": -196, "band_gap_at_300_K_with_r²SCAN's_phonons_in_eV": 2.54, "Fröhlich_coupling_α_of_the_more_strongly_coupled_carrier_with_r²SCAN's_phonons": 1.1}, "structure": {"cell": {"a": 3.806, "c": 6.245}, "sites": [["Zn", "2b", "1/3", "2/3", 0], ["S", "2b", "1/3", "2/3", 0.3743]], "relaxed_in": "r²SCAN", "starting_structure": "a measured one from the Crystallography Open Database"}, "notes_on_the_results": {"notes": ["The gap with temperature, by the non-adiabatic theory of Allen, Heine and Cardona in VASP, with r²SCAN's electrons and harmonic phonons in the ground state's own cell. Between the ground state's band edges this calculation has a gap of 2.78 eV.", "At a fixed lattice, zero-point motion moves the valence edge (at Γ) by +52 meV and the conduction edge (at Γ) by −50, and so the gap by −103. At 300 K these are +88, −108 and −196 meV.", "For comparison, the long-range field of polar phonons alone would bind a hole by 47 meV (α = 1.1, with ⟨√m⟩² = 0.86 electron masses), and an electron by 22 meV (α = 0.53, with ⟨√m⟩² = 0.2 electron masses). That is Fröhlich's αħω, with ε∞ = 5.4, ε₀ = 8.3 and a mean polar phonon of 43 meV. The Born charges and ε∞ are by perturbation theory in our DFT code, with r²SCAN.", "The phonons' mean energy is 27 meV. The atoms' root mean square displacements along one axis at 0 and 300 K are, in pm: S 4.9 and 9.1; Zn 4.7 and 10.3.", "The thermal expansion is by the quasi-harmonic approximation to first order, in the learned potential PET-OMAD, on a structure that the potential relaxed and DFT didn't. Put on the ground state's own cell, it changes the volume by +0.57% at 0 K and +0.91% at 300 K, by which temperature it has changed a by +0.28% and c by +0.34%. In r²SCAN that moves the gap by −27 and −45 meV, with a slope of −0.108 meV/K near 300 K. A second learned potential, PET-MAD, gives its own expansion, likewise of a structure that it relaxed, by which the gap in r²SCAN moves by −24 and −39 meV, with a slope of −0.096 meV/K. Such potentials' expansions are typically 10 to 20% off measurement, and they often err on which axis expands more.", "In all, the gap lies −130 meV from the static crystal's at 0 K, and −241 meV at 300 K. Near 300 K it changes by −0.569 meV/K: −0.461 by vibrations and −0.108 by expansion. With r²SCAN's static gap of 2.78 eV, that leaves 2.54 eV at 300 K.", "The phonons were calculated in one supercell, of 72 atoms and with one wave vector for its electrons, and interpolated to a mesh of 30×30×18, with a correction for longer polar waves. Halving that mesh moves the shifts at 0 and 300 K by 9 and 2 meV, and the slope by 0.06 meV/K. The sum's broadening, of 20 meV, makes the polar phonons' part of the slope a tenth or two too steep. The interpolation has the atoms' dipoles but not their quadrupoles, which overstates the piezoelectric coupling to sound, and can steepen the gap's fall by a few hundredths of a meV/K."], "on_the_method": {"caveats": ["A second learned potential, PET-MAD, gives its own expansion, likewise of a structure that it relaxed, by which the gap in r²SCAN moves by −24 and −39 meV, with a slope of −0.096 meV/K. Such potentials' expansions are typically 10 to 20% off measurement, and they often err on which axis expands more."]}}, "run_times": {"this_calculation": ["Our DFT code, r²SCAN single point, 8 runs (4 atoms): from 3 s to 6 s (both of those: 600 k-points) on 4 vCPUs, summing to 34 s.", "Our DFT code, r²SCAN DFPT permittivity and Born charges with their ground state (4 atoms, 245 k-points, 384-point k-mesh for the field's response in a reduced basis): 69 s on 4 vCPUs (Intel Xeon).", "The learned potential PET-OMAD, relaxation, and quasi-harmonic phonons in supercells (4-atom unit cell): 66 s on 4 vCPUs (AMD EPYC).", "Our DFT code, r²SCAN single point with band energies, 7 runs (4 atoms, 144 k-points, bands at 48 k-points): 2 to 5 s each on 4 vCPUs, summing to 23 s.", "The learned potential PET-MAD, relaxation, and quasi-harmonic phonons in supercells (4-atom unit cell): 95 s on 4 vCPUs (AMD EPYC)."]}}